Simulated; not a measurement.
{"step": "Ti(N(CH3)2)3(Cp)* → Ti(cyclo[CCHCHCHCH])(N(CH3)2)3* + H*", "abbreviations": {"Cp": "cyclopentadienyl, C5H5"}, "face": "TiN(100)", "about": "Part of a network of reactions for the thermal atomic layer deposition of TiN on itself. The slab was cut from the crystal at rev-vdW-DF2's lattice (a = 4.230 Å), and is 6.4 Å thick, with its lowest 50% of atoms held and N and Ti outermost. In rev-vdW-DF2 it had the lowest surface energy of 6 endings with the film's own formula, of 6 low-index faces that aren't polar, each in its smallest cell. In rev-vdW-DF2's tests of this slab with Cl, CO and an adatom, a finer k-mesh than the energies' moved an energy of adsorption by up to 0.03 eV (1.4%), a wider cell (where the site was the same) by 0.010 eV (0.5%), and more held layers by 0.12 eV (6.2%), where the percentages are of those energies' mean size. Its low work function can bring the program's warning of density in the vacuum, but 7.5 Å more vacuum moved the energies of NH₃, NH₂ and Br by under 0.001 eV (0.1% of their binding). Vibrations are taken on a rigid slab, so by the reduced mass the stretch of a bond to one of its N, other than H's, can be a quarter or more too low.", "method": "Plane-wave PAW DFT in our DFT code. rev-vdW-DF2 made the structures and vibrations, from starts that learned potentials proposed, and r²SCAN+rVV10, optB88-vdW and RPBE are single points on those structures. optB88-vdW is close kin to rev-vdW-DF2, so their agreement shows little, and RPBE has no dispersion, so it binds large fragments too weakly. A star marks what is adsorbed. Each fragment is alone in its cell on a clean face, where a film that grows is crowded and rough. Energies are electronic, with no zero-point energy unless they say so. The slab is Ti60N60, with its lowest 60 atoms held, in a cell of 1.34 nm² by 27.5 Å, with a dipole correction. Its k-mesh is 2×2 shifted for structures and 2×2 shifted for energies, which are extrapolated from a Gaussian smearing of 0.2 eV. Each energy had a search for lower electronic states. rev-vdW-DF2's also tested for a magnet, and the other methods have spin only where it found one. Wavenumbers are with the slab held still, so by the reduced mass the stretch of a bond to one of its atoms is too low, by up to about half where that atom is much the lighter. Reactants and products are each at their lowest found, and apart, from runs that aren't among those timed here. For a metal complex that any cycle doses, a whole silane, H2, O2, O3 and N2O, that is only among the forms in which it lands from the gas. Free molecules and solids were relaxed in rev-vdW-DF2 too, in cells and meshes of their own, and each method has one cutoff for them and the slab. Atoms count as bonded within 1.22 times the sum of their covalent radii plus 0.1 Å, and hollows of different stacking aren't told apart.", "search": "The learned potential PET-MAD began 18 scans and 40 guesses with the bonds half made, and refined the lowest, which it also tried at 24 other places. Another learned potential climbed from 32 copies of the lowest tops. DFT tried 3 of the lowest paths, and a lower one may exist. Moves between sites and conformers are taken to be faster than the step. One calculator jumped between all these structures, which is the likely cause of any warning on its trajectory's energy.", "known_errors": ["Against 15 barriers of small molecules on Ru, Rh, Ir and NiAl, derived from measurements (three are those of functionals that match molecular beams, one of them RPBE), the mean absolute error was 0.41 eV (46% of the mean size) in rev-vdW-DF2, 0.50 (55%) in r²SCAN+rVV10, 0.35 (39%) in optB88-vdW and 0.16 (18%) in RPBE. On average rev-vdW-DF2 put the 7 from the gas 0.56 eV (77%) too low, the 5 splittings on the surface 0.29 eV (31%) too low and the 3 recombinations 0.28 eV (22%) too high. In rev-vdW-DF2, 29 differences between them of over 0.2 eV (0.87 on average) were 58% off, and 86% had the right sign. So rev-vdW-DF2 missed our pass mark (0.2 eV and 25%, with differences under 50% off and 85% right in sign). RPBE met it. Trends between faces are barely tested. No measured case had a halogen, a precursor or a large ligand, or was on Mo or a silicide.", "In all 26 whole reactions that were checked against tabulated enthalpies (of metal halides, carbonyls and RuO₄), all four methods put the way from the gaseous precursor to the film too far uphill, by a mean 1.6 to 1.9 eV a molecule (47% to 57% of the mean size). Their spread doesn't show this error, and how it's shared among the steps is unknown.", "A random 162 steps were searched again on PET-MAD alone, about three times as hard and from another seed. In rev-vdW-DF2 its top was over 0.1 eV lower (about 14% of a typical barrier) in 24, and that much higher in 11. Only 10 of the lower ones were converged saddles that lead to the products, and those were at most 0.5 eV lower.", "As a test of the program alone, VASP made r²SCAN+rVV10 single points on the same structures for 1099 steps of smaller fragments without spin. Its barriers differed from our DFT code's by a mean 0.004 eV (0.6% of their mean size), and by at most 0.03."], "outcome": "The top is a saddle that was converged on DFT's forces, with a negative curvature along its mode. DFT relaxations from its two sides gave the structures before and after it. Those could stop at 0.05 eV/Å, so either may be a shelf and no true minimum.", "top_above_the_reactants_eV": {"rev-vdW-DF2": 0.99, "r²SCAN+rVV10": 1.3, "optB88-vdW": 1.11, "RPBE": 0.94, "range": "0.36 eV, 33% of their mean size (0.31 eV without RPBE)"}, "top_above_the_free_molecule_eV": {"rev-vdW-DF2": -0.12, "r²SCAN+rVV10": -0.53, "optB88-vdW": -0.36, "RPBE": 2.74, "range": "3.27 eV, 349% of their mean size (0.41 eV without RPBE)", "signs": "differ, but only by RPBE's"}, "reaction_energy_eV": {"rev-vdW-DF2": -0.49, "r²SCAN+rVV10": -0.41, "optB88-vdW": -0.54, "RPBE": -0.51, "range": "0.13 eV, 27% of their mean size (0.13 eV without RPBE)", "signs": "agree"}, "rates": {"about": "By transition-state theory, at kT/h over the highest in free energy of the top and the two sides, with no tunnelling, diffusion or count of equivalent paths. Where two fragments meet, a constant is per site, and is to be multiplied by both coverages. The adsorbate's atoms vibrate harmonically on a rigid slab, with imaginary modes and those under 50 cm⁻¹ raised to that, which understates the entropy of what is loosely bound.", "°C": [200, 300, 400], "forward": {"rev-vdW-DF2_zero_point_change_to_the_top_eV": -0.22, "rev-vdW-DF2_prefactor_over_the_top_at_300_°C_per_s": "4.5e+13", "log10_rate_constant_per_s": {"rev-vdW-DF2": [5.3, 6.8, 7.9], "r²SCAN+rVV10": [2.0, 4.2, 5.7], "optB88-vdW": [4.0, 5.8, 7.1], "RPBE": [5.8, 7.3, 8.3], "range": [3.8, 3.1, 2.6], "range_without_RPBE": [3.3, 2.6, 2.2]}}, "backward": {"rev-vdW-DF2_zero_point_change_to_the_top_eV": 0.01, "rev-vdW-DF2_prefactor_over_the_top_at_300_°C_per_s": "6.9e+12", "log10_rate_constant_per_s": {"rev-vdW-DF2": [-3.0, -0.3, 1.7], "r²SCAN+rVV10": [-5.4, -2.2, 0.0], "optB88-vdW": [-4.8, -1.7, 0.5], "RPBE": [-2.8, 0.0, 1.9], "range": [2.6, 2.2, 1.9], "range_without_RPBE": [2.4, 1.9, 1.7]}}, "from_the_gas": {"about": "Of an ideal gas that is trapped at every collision, and then either leaves or takes this step, on 15 sites a nm².", "collisions_per_site_and_s_at_10_Pa": [5200.0, 4700.0, 4300.0], "log10_chance_per_collision": {"rev-vdW-DF2": [-6.0, -6.4, -6.6], "r²SCAN+rVV10": [-1.7, -2.8, -3.5], "optB88-vdW": [-3.5, -4.3, -4.8], "RPBE": [-36.5, -31.5, -28.0], "range": [34.8, 28.7, 24.5], "range_without_RPBE": [4.3, 3.6, 3.1]}}}, "in_rev-vdW-DF2": {"apart": {"Ti(N(CH3)2)3(Cp)*": "Ti to 1 Ti; N to 1 Ti (×3)", "Ti(cyclo[CCHCHCHCH])(N(CH3)2)3*": "Ti to 1 N and 3 Ti; N to 1 Ti (×2); C to 1 Ti", "H*": "H to 1 Ti"}, "along_the_path": {"before": {"eV_against_the_top_on_the_structures_mesh": -0.74, "parting_C31–H32_Å": 1.09, "bonded": "Ti to 1 N and 2 Ti; N to 1 Ti (×2); H to 1 Ti"}, "top": {"eV_against_the_top_on_the_structures_mesh": 0.0, "parting_C31–H32_Å": 1.41, "bonded": "Ti to 1 N and 3 Ti; N to 1 Ti (×2); C to 1 Ti; H to 1 N and 1 Ti"}, "after": {"eV_against_the_top_on_the_structures_mesh": -0.66, "parting_C31–H32_Å": 2.15, "bonded": "Ti to 1 N and 2 Ti; N to 1 Ti (×2); C to 1 Ti; H to 1 N"}}, "at_the_top": {"bonds_to_the_slab_Å": {"Ti1–N(s)": [2.31], "Ti1–Ti(s)": [3.0, 3.13, 3.28], "N6–Ti(s)": [2.23], "N15–Ti(s)": [2.26], "C31–Ti(s)": [2.38], "H32–N(s)": [1.28], "H32–Ti(s)": [1.99]}, "own_bonds_Å": {"Ti1–N6": 2.1, "C2–N6": 1.47, "N6–C7": 1.46, "Ti1–N15": 2.15, "C11–N15": 1.47, "N15–C16": 1.48, "Ti1–N24": 1.97, "C20–N24": 1.45, "N24–C25": 1.46, "Ti1–C29": 2.45, "Ti1–C31": 2.24, "C29–C31": 1.47, "C31–C33": 1.44, "C33–C35": 1.4, "C29–C37": 1.4, "C35–C37": 1.42}, "bader_charge_e": -0.48, "bader_charges_e": {"Ti1": 1.84, "C2": 0.3, "N6": -1.14, "C7": 0.33, "C11": 0.34, "N15": -1.15, "C16": 0.3, "C20": 0.34, "N24": -1.07, "C25": 0.34, "C29": -0.21, "C31": -0.61, "C33": -0.07, "C35": -0.06, "C37": -0.05}, "work_function_eV": {"clean": 3.18, "with_it": 3.19}, "d_band_centre_of_the_bonded_atoms_when_clean_eV": 0.79, "largest_move_of_a_slab_atom_Å": 0.17, "wavenumbers_cm-1": "1105i 47 53 64 76 94 104 127 138 145 151 155 170 177 193 197 211 213 225 238 243 260 267 276 302 313 326 334 355 362 388 429 444 471 502 517 549 568 583 654 724 806 814 826 871 892 903 939 963 1003 1010 1023 1028 1037 1040 1049 1052 1058 1074 1083 1097 1099 1101 1105 1116 1153 1183 1192 1213 1269 1290 1349 1351 1367 1372 1377 1386 1399 1406 1407 1409 1416 1417 1427 1430 1433 1436 1438 1450 1459 1473 1482 2713 2757 2836 2846 2869 2874 2881 2893 2918 2923 2930 2938 2965 3014 3038 3043 3045 3077 3081 3099 3105 3115", "structure_Å": "Ti1 0.00 0.00 2.40; C2 -0.89 -2.87 2.78; H3 0.07 -3.19 2.35; H4 -1.63 -3.67 2.57; H5 -0.77 -2.79 3.88; N6 -1.34 -1.60 2.19; C7 -2.74 -1.46 2.59; H8 -3.13 -0.45 2.38; H9 -2.87 -1.69 3.66; H10 -3.38 -2.22 2.08; C11 3.16 0.32 2.70; H12 3.35 0.26 3.79; H13 4.13 0.00 2.23; H14 2.99 1.36 2.42; N15 2.07 -0.57 2.27; C16 2.39 -1.89 2.85; H17 3.45 -2.15 2.64; H18 1.77 -2.68 2.41; H19 2.25 -1.92 3.95; C20 0.97 0.08 5.31; H21 0.94 -0.68 6.12; H22 0.89 1.07 5.80; H23 1.95 0.03 4.84; N24 -0.11 -0.12 4.37; C25 -1.34 -0.12 5.14; H26 -1.36 0.73 5.84; H27 -2.23 -0.01 4.51; H28 -1.44 -1.04 5.75; C29 0.27 2.42 2.72; H30 1.23 2.39 2.19; C31 -1.05 1.98 2.21; H32 -0.89 2.83 1.10; C33 -1.96 2.44 3.23; H34 -3.04 2.26 3.21; C35 -1.28 3.14 4.22; H36 -1.72 3.59 5.11; C37 0.10 3.13 3.91; H38 0.90 3.59 4.49; Ti(s) -1.74 1.41 0.00; Ti(s) -1.02 -1.46 -0.01; Ti(s) 1.92 -0.69 0.02; N(s) 0.12 0.38 0.13; N(s) -0.62 3.35 -0.04"}}, "notes": ["Ti(N(CH3)2)3(Cp)* is taken as it lands from the gas, with no full bond from its Ti to the slab. A form with one may be much lower, and may be the one in which it lands on another face.", "Whatever has over nine atoms other than H is in a wider cell than the rest. Each energy is taken against its own cell's clean slab.", "In RPBE the reactant lies above the free molecule at this structure, so that method's rates here mean little."], "run_times": ["a search for a fragment's poses with the learned potential PET-MAD (158 atoms): 1,359 s on 16 vCPUs (AMD EPYC).", "a search for a step's saddles with the learned potential PET-MAD (158 atoms): 2,560 s on 16 vCPUs (AMD EPYC).", "rev-vdW-DF2 search for a saddle and its ends in our DFT code, with the learned potential PET-MAD choosing the steps, 2 runs (158 atoms): 2,341 to 2,518 s each on 16 vCPUs (AMD EPYC, Intel Xeon).", "rev-vdW-DF2 relaxation of a slab in our DFT code (120 atoms): 53 s on 16 vCPUs (AMD EPYC).", "rev-vdW-DF2 single point on a slab in our DFT code, with a search for lower electronic states, 3 runs (120 to 158 atoms): 42 to 694 s each on 16 vCPUs (AMD EPYC, Intel Xeon).", "r²SCAN+rVV10 single point on a slab in our DFT code, with a search for lower electronic states, 2 runs (120 to 158 atoms): 194 to 413 s each on 16 vCPUs (AMD EPYC, Intel Xeon).", "optB88-vdW single point on a slab in our DFT code, with a search for lower electronic states, 2 runs (120 to 158 atoms): 47 to 58 s each on 16 vCPUs (AMD EPYC).", "RPBE single point on a slab in our DFT code, with a search for lower electronic states, 2 runs (120 to 158 atoms): 42 to 55 s each on 16 vCPUs (AMD EPYC).", "searches for saddles and their ends with a learned potential, and not DFT (158 atoms): 17 s on one shared H100.", "rev-vdW-DF2 force constants of an adsorbate by finite differences in our DFT code, 7 runs (158 atoms): 793 to 3,041 s each on 16 vCPUs (AMD EPYC, Intel Xeon)."]}